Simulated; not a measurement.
{"material": "amorphous Dy₀.₈Zn₀.₂O₁.₄ on InP", "family": "amorphous insulators on silicon, germanium and other cubic channels", "design": {"channel": "InP", "host": "Dy", "guest": "Zn", "share": 0.2, "nitrogen": 0}, "what": "one periodic stack of amorphous Dy₀.₈Zn₀.₂O₁.₄ and InP(001), with two interfaces", "formula": "Dy48In48Zn12O96P40", "method": "A stack is periodic, with two abrupt interfaces on InP(001), and has no native oxide, interlayer, hydrogen or fixed charge. Both of the channel's faces end in In. The insulator has just enough extra anions to take the electrons of the faces' cut bonds. The insulator was melted and quenched between the faces by the learned potential PET-MAD, with every mass set to 25 u, under restraints that keep the channel whole, its back bonds free of anions, the anions apart and the film unpolarised. Then r²SCAN relaxed it for up to about eight steps at one k-point, with the channel's inner planes held, and lined up the two sides by the potentials at their atoms. The insulator's edges are medians over 6 cells of the glass alone, which PET-MAD quenched and r²SCAN relaxed. They are from PBE0 with 1/ε∞ of exact exchange, in one snapshot of PET-MAD's zero-point and 300 K vibrations. The channel's edges are HSE06's at r²SCAN's lattice, with the valence edge raised as spin–orbit coupling raises r²SCAN's. The code is our DFT code, but for the channel's lattice and spin–orbit shift and the glass's ε∞, which are VASP's.", "check_against_measurements": {"summary": "This method failed its check, against internal photoemission from one group on 12 channels and photoemission from seven groups on silicon. Between channels, a change in the insulator's conduction edge over the channel's valence edge was 0.68 eV off (root mean square), where 0.5 was allowed and predicting no change gives 0.70. A change of insulator was 0.69 eV off for electrons, against 0.64, and 0.87 for holes, against 0.92. Without silica, both were about twice as far off as predicting no change. Against internal photoemission, the conduction edges of insulators other than silica lay 0.5 eV too low on silicon, on average, and 0.5 eV too high on germanium. Barriers for holes were 0.7 eV too high on average, and Al₂O₃'s and HfO₂'s on silicon 0.9 to 2.3 eV too high. Nine of the alloy channels weren't compared, SiGe among them. The channel's gap, which the barrier for electrons subtracts, is unchecked, as are the density, the permittivity and the bonds.", "properties": {}}, "known_limit": "Where our DFT code holds a lanthanide's 4f shell in the core, it uses pslibrary's PAW files with an added f projector. That projector was set by agreement with VASP, so a repeat in VASP isn't wholly independent.", "caveats": ["The potential feels no long-range field, and it sets where the ions near the interface end up, and so the interface's dipole. Melting eight pairs again in r²SCAN moved their mean barriers by up to 0.7 eV, and the standard errors leave that out.", "A stack has a gap if r²SCAN gives it over 0.3 eV at its one k-point. The others are averaged in, and the mean is unsound if they are the majority.", "The learned potential treated Dy as Y. DFT has Dy with its 4f shell in the core, so the edges leave out any 4f levels.", "By our own rule, a cell is partly crystallised if its cations' strongest Bragg peak is over half a perfect crystal's. Glassy ones have 0.15 to 0.4 of it, and some lie between.", "The hybrid's gaps of these glasses can miss those of real films by about 2 eV either way. Silica's is 9.9 eV against a measured 8.9 (Afanas'ev and Stesmans, 2000)."], "this_stack": {"electron_barrier_ev": 1.676, "hole_barrier_ev": 2.086, "r2scan_gap_at_one_k_point_ev": 1.654}, "mean_of_all_stacks": {"electron_barrier_ev": 1.962, "hole_barrier_ev": 1.799, "percent_with_a_gap": 100.0}, "partly_crystallised": false, "strongest_bragg_peak_of_the_cations": 0.324, "mean_atom_of_the_channel_faces": {"bonds_to_insulator_anions": 2.5, "bonds_to_insulator_cations": 0.062, "bonds_along_the_face": 0.0, "share_with_under_four_bonds": 0.0}, "largest_force_left_ev_angstrom": 0.14, "quench_ps": 13.8, "structure_from_learned_potential": {"lattice_angstrom": [[11.81, 0.0, 0.0], [0.0, 11.81, 0.0], [0.0, 0.0, 33.246]], "sites_fractional": [["In", 0.9878, 0.9862, 0.4578], ["In", 0.2517, 0.2772, 0.4391], ["In", 0.024, 0.5259, 0.4538], ["In", 0.2585, 0.7483, 0.4381], ["In", 0.5041, 0.9717, 0.452], ["In", 0.7656, 0.2448, 0.4396], ["In", 0.5198, 0.4945, 0.4535], ["In", 0.7408, 0.7632, 0.4469], ["P", 0.1185, 0.3933, 0.3979], ["P", 0.3797, 0.1241, 0.4049], ["P", 0.1229, 0.8824, 0.4031], ["P", 0.3906, 0.614, 0.4028], ["P", 0.6299, 0.3742, 0.4013], ["P", 0.8907, 0.114, 0.4008], ["P", 0.6245, 0.8795, 0.3964], ["P", 0.8759, 0.6278, 0.4043], ["In", 0.0034, 0.2522, 0.3557], ["In", 0.2519, 0.0046, 0.3569], ["In", 0.9987, 0.7508, 0.3573], ["In", 0.255, 0.504, 0.3548], ["In", 0.4997, 0.2484, 0.3566], ["In", 0.7543, 0.0038, 0.3548], ["In", 0.5013, 0.749, 0.3551], ["In", 0.7556, 0.5054, 0.3566], ["P", 0.125, 0.125, 0.3108], ["P", 0.375, 0.375, 0.3108], ["P", 0.125, 0.625, 0.3108], ["P", 0.375, 0.875, 0.3108], ["P", 0.625, 0.125, 0.3108], ["P", 0.875, 0.375, 0.3108], ["P", 0.625, 0.625, 0.3108], ["P", 0.875, 0.875, 0.3108], ["In", 0.0, 0.0, 0.2664], ["In", 0.25, 0.25, 0.2664], ["In", 0.0, 0.5, 0.2664], ["In", 0.25, 0.75, 0.2664], ["In", 0.5, 0.0, 0.2664], ["In", 0.75, 0.25, 0.2664], ["In", 0.5, 0.5, 0.2664], ["In", 0.75, 0.75, 0.2664], ["P", 0.125, 0.375, 0.222], ["P", 0.375, 0.125, 0.222], ["P", 0.125, 0.875, 0.222], ["P", 0.375, 0.625, 0.222], ["P", 0.625, 0.375, 0.222], ["P", 0.875, 0.125, 0.222], ["P", 0.625, 0.875, 0.222], ["P", 0.875, 0.625, 0.222], ["In", 0.0, 0.25, 0.1776], ["In", 0.25, 0.0, 0.1776], ["In", 0.0, 0.75, 0.1776], ["In", 0.25, 0.5, 0.1776], ["In", 0.5, 0.25, 0.1776], ["In", 0.75, 0.0, 0.1776], ["In", 0.5, 0.75, 0.1776], ["In", 0.75, 0.5, 0.1776], ["P", 0.125, 0.125, 0.1332], ["P", 0.375, 0.375, 0.1332], ["P", 0.125, 0.625, 0.1332], ["P", 0.375, 0.875, 0.1332], ["P", 0.625, 0.125, 0.1332], ["P", 0.875, 0.375, 0.1332], ["P", 0.625, 0.625, 0.1332], ["P", 0.875, 0.875, 0.1332], ["In", 0.9979, 0.0053, 0.0886], ["In", 0.2515, 0.2497, 0.0868], ["In", 0.9977, 0.5041, 0.0859], ["In", 0.2511, 0.748, 0.0889], ["In", 0.5006, 0.9991, 0.0872], ["In", 0.7517, 0.2517, 0.0865], ["In", 0.5046, 0.4954, 0.0885], ["In", 0.7523, 0.7461, 0.0891], ["P", 0.1366, 0.3867, 0.0419], ["P", 0.3772, 0.1224, 0.0405], ["P", 0.1195, 0.8721, 0.0453], ["P", 0.3897, 0.6336, 0.0464], ["P", 0.6197, 0.3667, 0.0388], ["P", 0.8962, 0.1471, 0.0413], ["P", 0.6344, 0.8746, 0.0449], ["P", 0.8645, 0.6254, 0.0396], ["In", 0.031, 0.2672, 0.9889], ["In", 0.2288, 0.0096, 0.001], ["In", 0.9838, 0.7711, 0.998], ["In", 0.2917, 0.4915, 0.0015], ["In", 0.5058, 0.2343, 0.9899], ["In", 0.7664, 0.0106, 0.0075], ["In", 0.5154, 0.7519, 0.9979], ["In", 0.717, 0.5142, 0.9948], ["O", 0.6294, 0.7338, 0.5696], ["O", 0.92, 0.3081, 0.7623], ["O", 0.6232, 0.8272, 0.9246], ["O", 0.8138, 0.7032, 0.8947], ["Zn", 0.4023, 0.0241, 0.5589], ["Dy", 0.2541, 0.0161, 0.4881], ["O", 0.1235, 0.2178, 0.7714], ["O", 0.983, 0.8347, 0.6818], ["O", 0.4737, 0.5126, 0.7988], ["O", 0.1505, 0.7038, 0.564], ["O", 0.1447, 0.1618, 0.4709], ["O", 0.3715, 0.3774, 0.4756], ["Zn", 0.7813, 0.8212, 0.9333], ["Zn", 0.2971, 0.0661, 0.8453], ["O", 0.3084, 0.9088, 0.8704], ["Zn", 0.5907, 0.196, 0.8855], ["Dy", 0.1233, 0.6403, 0.772], ["O", 0.9784, 0.2488, 0.8474], ["O", 0.7797, 0.4983, 0.5663], ["O", 0.3036, 0.186, 0.6335], ["O", 0.5698, 0.2377, 0.5605], ["Zn", 0.2932, 0.7661, 0.5639], ["Dy", 0.7988, 0.4544, 0.7623], ["O", 0.473, 0.1771, 0.9295], ["Dy", 0.3083, 0.0072, 0.6528], ["Zn", 0.9291, 0.2033, 0.6126], ["O", 0.1038, 0.4117, 0.4945], ["O", 0.0567, 0.385, 0.9424], ["O", 0.9267, 0.0397, 0.6195], ["Dy", 0.0926, 0.7567, 0.627], ["O", 0.2986, 0.6062, 0.9509], ["O", 0.2718, 0.4527, 0.8805], ["O", 0.6379, 0.6306, 0.4754], ["O", 0.2791, 0.4219, 0.6588], ["O", 0.9378, 0.7976, 0.5763], ["Dy", 0.1836, 0.3014, 0.6144], ["Dy", 0.5732, 0.8692, 0.614], ["O", 0.5826, 0.6093, 0.9688], ["O", 0.7783, 0.4071, 0.6965], ["O", 0.3991, 0.3858, 0.9632], ["O", 0.0304, 0.669, 0.9504], ["O", 0.2532, 0.7427, 0.8009], ["Dy", 0.8291, 0.7166, 0.6897], ["Dy", 0.1322, 0.8461, 0.8436], ["Dy", 0.6248, 0.7054, 0.8758], ["O", 0.9773, 0.5138, 0.8742], ["O", 0.4882, 0.8285, 0.7531], ["Dy", 0.8396, 0.8857, 0.7853], ["O", 0.6297, 0.0894, 0.9801], ["O", 0.4349, 0.0728, 0.5011], ["O", 0.6566, 0.0467, 0.8873], ["Zn", 0.458, 0.5321, 0.9385], ["O", 0.8348, 0.0569, 0.8131], ["Zn", 0.1697, 0.5431, 0.6722], ["O", 0.3667, 0.8556, 0.4717], ["O", 0.768, 0.8165, 0.6374], ["O", 0.2456, 0.0603, 0.5495], ["O", 0.5288, 0.504, 0.623], ["O", 0.8318, 0.1636, 0.7001], ["Dy", 0.7704, 0.4965, 0.5013], ["Dy", 0.8443, 0.9841, 0.6809], ["O", 0.4171, 0.8659, 0.9643], ["O", 0.2282, 0.1683, 0.8804], ["Dy", 0.3429, 0.5866, 0.8416], ["O", 0.7662, 0.5874, 0.6465], ["Zn", 0.7241, 0.2626, 0.6759], ["O", 0.6745, 0.3204, 0.7874], ["O", 0.2469, 0.8968, 0.7138], ["O", 0.5842, 0.2758, 0.6472], ["Dy", 0.5008, 0.2234, 0.7803], ["Dy", 0.356, 0.543, 0.609], ["O", 0.5968, 0.4175, 0.5074], ["Dy", 0.2649, 0.0968, 0.7491], ["O", 0.1846, 0.99, 0.8025], ["O", 0.4236, 0.8529, 0.5634], ["Zn", 0.8384, 0.9188, 0.5958], ["O", 0.918, 0.6073, 0.4994], ["O", 0.2303, 0.602, 0.7219], ["O", 0.7607, 0.8678, 0.7261], ["O", 0.1565, 0.644, 0.4757], ["O", 0.2578, 0.425, 0.5725], ["Dy", 0.5855, 0.6737, 0.7752], ["O", 0.0201, 0.3067, 0.6535], ["Dy", 0.0178, 0.2091, 0.7132], ["Dy", 0.0964, 0.0841, 0.9165], ["Dy", 0.5174, 0.7426, 0.5194], ["O", 0.1695, 0.9301, 0.9472], ["O", 0.867, 0.8921, 0.9723], ["Dy", 0.3553, 0.7473, 0.7031], ["O", 0.1518, 0.0945, 0.6937], ["O", 0.4757, 0.0338, 0.609], ["O", 0.401, 0.0667, 0.7995], ["Dy", 0.8879, 0.443, 0.6451], ["Dy", 0.8255, 0.1089, 0.8775], ["O", 0.1684, 0.9212, 0.6162], ["O", 0.0986, 0.9206, 0.5066], ["O", 0.013, 0.9895, 0.8662], ["O", 0.2634, 0.6773, 0.6427], ["Dy", 0.0134, 0.2532, 0.5073], ["O", 0.6186, 0.1032, 0.7535], ["Dy", 0.0591, 0.3722, 0.8058], ["O", 0.1552, 0.1519, 0.9748], ["O", 0.0146, 0.5845, 0.6558], ["O", 0.6207, 0.8777, 0.4888], ["O", 0.2135, 0.4954, 0.7966], ["Dy", 0.2789, 0.7983, 0.9276], ["O", 0.4598, 0.8577, 0.6651], ["O", 0.733, 0.2835, 0.8777], ["Dy", 0.416, 0.266, 0.6792], ["O", 0.5172, 0.3831, 0.718], ["O", 0.932, 0.175, 0.9289], ["Zn", 0.0887, 0.9391, 0.7099], ["Dy", 0.138, 0.5403, 0.9143], ["Dy", 0.3479, 0.2963, 0.8992], ["O", 0.3464, 0.2731, 0.7463], ["O", 0.9642, 0.0231, 0.7448], ["Dy", 0.7789, 0.1768, 0.7667], ["Dy", 0.0255, 0.7483, 0.5177], ["Dy", 0.8802, 0.6387, 0.8352], ["O", 0.6658, 0.0105, 0.66], ["O", 0.7269, 0.5429, 0.82], ["Dy", 0.6309, 0.129, 0.6091], ["O", 0.8066, 0.4725, 0.9436], ["O", 0.707, 0.9867, 0.5712], ["Dy", 0.5181, 0.2445, 0.5009], ["Dy", 0.5599, 0.9675, 0.7137], ["O", 0.7298, 0.7688, 0.8164], ["O", 0.6602, 0.142, 0.4756], ["O", 0.3812, 0.6205, 0.5428], ["O", 0.9645, 0.533, 0.7842], ["Dy", 0.029, 0.0946, 0.8091], ["O", 0.99, 0.7734, 0.804], ["O", 0.5187, 0.5437, 0.8844], ["Dy", 0.0798, 0.0173, 0.5697], ["O", 0.4791, 0.6116, 0.7191], ["O", 0.0512, 0.2128, 0.5717], ["O", 0.8617, 0.3447, 0.4795], ["Dy", 0.3659, 0.4697, 0.7468], ["O", 0.4857, 0.7341, 0.8336], ["Dy", 0.3878, 0.8711, 0.807], ["Dy", 0.2568, 0.4998, 0.5139], ["Dy", 0.6081, 0.5122, 0.6855], ["Zn", 0.8972, 0.599, 0.9292], ["Dy", 0.6112, 0.4168, 0.8433], ["Dy", 0.7857, 0.6746, 0.5892], ["Dy", 0.6339, 0.3935, 0.5862], ["Dy", 0.7503, 0.0031, 0.5084], ["O", 0.8641, 0.864, 0.4782], ["O", 0.7232, 0.6118, 0.7325], ["O", 0.9224, 0.0843, 0.5078], ["O", 0.7892, 0.2893, 0.6146], ["O", 0.4826, 0.2756, 0.849], ["O", 0.1959, 0.6948, 0.8789], ["Dy", 0.5408, 0.9923, 0.9353], ["O", 0.4142, 0.0862, 0.7027], ["Dy", 0.9062, 0.3539, 0.9032]]}, "structure_after_r2scan": {"lattice_angstrom": [[11.81, 0.0, 0.0], [0.0, 11.81, 0.0], [0.0, 0.0, 33.246]], "sites_fractional": [["In", 0.9724, 0.98, 0.4587], ["In", 0.2424, 0.2686, 0.4395], ["In", 0.0087, 0.5219, 0.4549], ["In", 0.2466, 0.7416, 0.4398], ["In", 0.4911, 0.9651, 0.4535], ["In", 0.7538, 0.2376, 0.4411], ["In", 0.5103, 0.4884, 0.4557], ["In", 0.7287, 0.7546, 0.4489], ["P", 0.1126, 0.3904, 0.3989], ["P", 0.3744, 0.1201, 0.4053], ["P", 0.1153, 0.8794, 0.404], ["P", 0.384, 0.6109, 0.4043], ["P", 0.6231, 0.372, 0.4027], ["P", 0.8837, 0.1115, 0.4016], ["P", 0.618, 0.8768, 0.3981], ["P", 0.8692, 0.6265, 0.4049], ["In", 0.0001, 0.2489, 0.3561], ["In", 0.2473, 0.0001, 0.3574], ["In", 0.9953, 0.7475, 0.3575], ["In", 0.251, 0.4995, 0.3555], ["In", 0.496, 0.2451, 0.3571], ["In", 0.7492, 0.999, 0.3554], ["In", 0.4977, 0.7456, 0.356], ["In", 0.7517, 0.5014, 0.3572], ["P", 0.125, 0.125, 0.3108], ["P", 0.375, 0.375, 0.3108], ["P", 0.125, 0.625, 0.3108], ["P", 0.375, 0.875, 0.3108], ["P", 0.625, 0.125, 0.3108], ["P", 0.875, 0.375, 0.3108], ["P", 0.625, 0.625, 0.3108], ["P", 0.875, 0.875, 0.3108], ["In", 0.0, 0.0, 0.2664], ["In", 0.25, 0.25, 0.2664], ["In", 0.0, 0.5, 0.2664], ["In", 0.25, 0.75, 0.2664], ["In", 0.5, 0.0, 0.2664], ["In", 0.75, 0.25, 0.2664], ["In", 0.5, 0.5, 0.2664], ["In", 0.75, 0.75, 0.2664], ["P", 0.125, 0.375, 0.222], ["P", 0.375, 0.125, 0.222], ["P", 0.125, 0.875, 0.222], ["P", 0.375, 0.625, 0.222], ["P", 0.625, 0.375, 0.222], ["P", 0.875, 0.125, 0.222], ["P", 0.625, 0.875, 0.222], ["P", 0.875, 0.625, 0.222], ["In", 0.0, 0.25, 0.1776], ["In", 0.25, 0.0, 0.1776], ["In", 0.0, 0.75, 0.1776], ["In", 0.25, 0.5, 0.1776], ["In", 0.5, 0.25, 0.1776], ["In", 0.75, 0.0, 0.1776], ["In", 0.5, 0.75, 0.1776], ["In", 0.75, 0.5, 0.1776], ["P", 0.125, 0.125, 0.1332], ["P", 0.375, 0.375, 0.1332], ["P", 0.125, 0.625, 0.1332], ["P", 0.375, 0.875, 0.1332], ["P", 0.625, 0.125, 0.1332], ["P", 0.875, 0.375, 0.1332], ["P", 0.625, 0.625, 0.1332], ["P", 0.875, 0.875, 0.1332], ["In", 0.9994, 0.0034, 0.0879], ["In", 0.2519, 0.2487, 0.0866], ["In", 0.9963, 0.5047, 0.0857], ["In", 0.2497, 0.7483, 0.0886], ["In", 0.4988, 0.0005, 0.0868], ["In", 0.7526, 0.2497, 0.0865], ["In", 0.5028, 0.4976, 0.0881], ["In", 0.7507, 0.7468, 0.0884], ["P", 0.1378, 0.3879, 0.0419], ["P", 0.3707, 0.1182, 0.0402], ["P", 0.1171, 0.8681, 0.044], ["P", 0.3907, 0.6388, 0.0455], ["P", 0.6154, 0.363, 0.0404], ["P", 0.8973, 0.1453, 0.0407], ["P", 0.6296, 0.8741, 0.0442], ["P", 0.8624, 0.6243, 0.0394], ["In", 0.0412, 0.2593, 0.9901], ["In", 0.2366, 0.9909, 0.9971], ["In", 0.9794, 0.7706, 0.9957], ["In", 0.291, 0.4961, 0.0019], ["In", 0.4962, 0.2364, 0.9915], ["In", 0.7631, 0.0107, 0.0077], ["In", 0.5118, 0.7568, 0.9932], ["In", 0.7122, 0.5097, 0.9967], ["O", 0.6107, 0.726, 0.5712], ["O", 0.8968, 0.2984, 0.7623], ["O", 0.5925, 0.8146, 0.9313], ["O", 0.7883, 0.6935, 0.8966], ["Zn", 0.3891, 0.0186, 0.5593], ["Dy", 0.2387, 0.0076, 0.4897], ["O", 0.0999, 0.2089, 0.7711], ["O", 0.9618, 0.8239, 0.6846], ["O", 0.4505, 0.5064, 0.7982], ["O", 0.1318, 0.7024, 0.565], ["O", 0.1357, 0.1579, 0.4731], ["O", 0.359, 0.3696, 0.4773], ["Zn", 0.7561, 0.8055, 0.9369], ["Zn", 0.2767, 0.0587, 0.8442], ["O", 0.2867, 0.9011, 0.869], ["Zn", 0.5746, 0.1869, 0.8854], ["Dy", 0.0986, 0.6299, 0.7722], ["O", 0.957, 0.2389, 0.8471], ["O", 0.7679, 0.4871, 0.5711], ["O", 0.2782, 0.1791, 0.6348], ["O", 0.5467, 0.2287, 0.5619], ["Zn", 0.2761, 0.7604, 0.564], ["Dy", 0.7749, 0.4443, 0.7621], ["O", 0.4609, 0.1748, 0.9313], ["Dy", 0.2897, 0.9996, 0.6521], ["Zn", 0.9077, 0.1945, 0.6132], ["O", 0.0839, 0.4082, 0.4961], ["O", 0.0538, 0.3693, 0.9409], ["O", 0.9069, 0.0315, 0.6217], ["Dy", 0.0691, 0.7496, 0.6269], ["O", 0.2891, 0.6054, 0.9503], ["O", 0.2627, 0.448, 0.8818], ["O", 0.6277, 0.6223, 0.4783], ["O", 0.2574, 0.4155, 0.6591], ["O", 0.9199, 0.7909, 0.5773], ["Dy", 0.1605, 0.2963, 0.6154], ["Dy", 0.554, 0.8645, 0.6149], ["O", 0.5737, 0.5998, 0.9714], ["O", 0.7582, 0.4009, 0.6954], ["O", 0.3912, 0.3837, 0.9639], ["O", 0.0165, 0.6587, 0.9501], ["O", 0.2278, 0.733, 0.8007], ["Dy", 0.8063, 0.7065, 0.691], ["Dy", 0.1091, 0.8371, 0.8439], ["Dy", 0.6023, 0.7046, 0.8748], ["O", 0.9584, 0.5076, 0.8766], ["O", 0.4641, 0.8164, 0.7522], ["Dy", 0.8158, 0.8756, 0.7863], ["O", 0.6242, 0.0912, 0.9818], ["O", 0.4195, 0.0669, 0.5024], ["O", 0.64, 0.0361, 0.8896], ["Zn", 0.4539, 0.5251, 0.9384], ["O", 0.8105, 0.0457, 0.8145], ["Zn", 0.1461, 0.538, 0.6716], ["O", 0.3538, 0.8484, 0.4741], ["O", 0.7511, 0.8094, 0.6386], ["O", 0.229, 0.0465, 0.5516], ["O", 0.504, 0.4934, 0.6238], ["O", 0.8071, 0.1543, 0.7002], ["Dy", 0.7578, 0.4865, 0.5053], ["Dy", 0.8213, 0.9736, 0.6823], ["O", 0.3882, 0.8814, 0.9682], ["O", 0.2118, 0.1606, 0.8803], ["Dy", 0.3204, 0.5807, 0.8404], ["O", 0.7396, 0.5816, 0.6474], ["Zn", 0.7033, 0.2564, 0.6763], ["O", 0.6555, 0.3105, 0.7886], ["O", 0.2309, 0.8925, 0.7154], ["O", 0.562, 0.2714, 0.6482], ["Dy", 0.4809, 0.2217, 0.7789], ["Dy", 0.3331, 0.5365, 0.6092], ["O", 0.5814, 0.4118, 0.512], ["Dy", 0.2422, 0.0915, 0.7488], ["O", 0.1628, 0.9803, 0.8023], ["O", 0.4079, 0.8458, 0.5649], ["Zn", 0.82, 0.9122, 0.5968], ["O", 0.8991, 0.6023, 0.5011], ["O", 0.2054, 0.5939, 0.722], ["O", 0.7372, 0.8573, 0.7271], ["O", 0.1417, 0.6394, 0.4773], ["O", 0.2358, 0.4182, 0.5728], ["Dy", 0.5588, 0.6615, 0.775], ["O", 0.9951, 0.3003, 0.6533], ["Dy", 0.9914, 0.2009, 0.7127], ["Dy", 0.0813, 0.0727, 0.9164], ["Dy", 0.5006, 0.736, 0.5204], ["O", 0.1459, 0.9122, 0.9455], ["O", 0.8499, 0.8826, 0.9721], ["Dy", 0.3323, 0.7394, 0.7026], ["O", 0.1258, 0.0844, 0.6946], ["O", 0.4561, 0.0288, 0.6105], ["O", 0.3792, 0.0605, 0.798], ["Dy", 0.8616, 0.4371, 0.6417], ["Dy", 0.8101, 0.0994, 0.8783], ["O", 0.1431, 0.9157, 0.6193], ["O", 0.0812, 0.9152, 0.5074], ["O", 0.9927, 0.9811, 0.8658], ["O", 0.2401, 0.6703, 0.6432], ["Dy", 0.9998, 0.2456, 0.5083], ["O", 0.5955, 0.0971, 0.7533], ["Dy", 0.0349, 0.3598, 0.8047], ["O", 0.1574, 0.138, 0.9729], ["O", 0.9899, 0.5767, 0.6541], ["O", 0.6055, 0.8704, 0.4908], ["O", 0.1904, 0.4878, 0.797], ["Dy", 0.2661, 0.7931, 0.9252], ["O", 0.4363, 0.8509, 0.6651], ["O", 0.717, 0.2753, 0.8793], ["Dy", 0.3933, 0.259, 0.6794], ["O", 0.4985, 0.3707, 0.7212], ["O", 0.9192, 0.1616, 0.9286], ["Zn", 0.0716, 0.9291, 0.7068], ["Dy", 0.1257, 0.5336, 0.9151], ["Dy", 0.3307, 0.2875, 0.9002], ["O", 0.3213, 0.2676, 0.7453], ["O", 0.9329, 0.0207, 0.7462], ["Dy", 0.7586, 0.1639, 0.7669], ["Dy", 0.0083, 0.7432, 0.5183], ["Dy", 0.8573, 0.6277, 0.836], ["O", 0.6421, 0.9996, 0.661], ["O", 0.7063, 0.5333, 0.8191], ["Dy", 0.6135, 0.1233, 0.6106], ["O", 0.8001, 0.4593, 0.9463], ["O", 0.6881, 0.9809, 0.5725], ["Dy", 0.503, 0.2376, 0.5015], ["Dy", 0.535, 0.96, 0.7142], ["O", 0.7059, 0.7589, 0.8181], ["O", 0.6465, 0.1362, 0.477], ["O", 0.3616, 0.6139, 0.5437], ["O", 0.9401, 0.5225, 0.7851], ["Dy", 0.0056, 0.0833, 0.8082], ["O", 0.9651, 0.7631, 0.8052], ["O", 0.5112, 0.5408, 0.8843], ["Dy", 0.0605, 0.0093, 0.5706], ["O", 0.4538, 0.6002, 0.7185], ["O", 0.0331, 0.2032, 0.5727], ["O", 0.8455, 0.336, 0.4826], ["Dy", 0.341, 0.4616, 0.7466], ["O", 0.4597, 0.7288, 0.8335], ["Dy", 0.36, 0.8636, 0.8045], ["Dy", 0.2417, 0.4908, 0.5137], ["Dy", 0.5847, 0.5006, 0.6858], ["Zn", 0.8831, 0.5889, 0.9281], ["Dy", 0.5973, 0.4064, 0.8452], ["Dy", 0.7673, 0.6694, 0.5907], ["Dy", 0.6104, 0.386, 0.5863], ["Dy", 0.7343, 0.9967, 0.5097], ["O", 0.85, 0.8572, 0.4803], ["O", 0.6968, 0.6015, 0.7328], ["O", 0.907, 0.0775, 0.509], ["O", 0.7641, 0.2763, 0.6145], ["O", 0.4649, 0.2681, 0.8498], ["O", 0.1777, 0.6871, 0.8789], ["Dy", 0.5284, 0.9961, 0.9397], ["O", 0.3919, 0.0806, 0.7026], ["Dy", 0.8951, 0.3415, 0.9054]]}, "definitions": "The barrier for holes is the channel's valence edge less the insulator's, and that for electrons is the insulator's conduction edge less the channel's. By our own rule, the glass's valence edge passes over one filled level for every 20 anions, which in oxides usually puts it 0.2 to 0.7 eV under the highest, and with nitrogen can put it further. Its conduction edge passes over up to as many empty levels that are spread over fewer than ten atoms.", "run_times": ["r²SCAN and HSE06 on the channel's crystal in our DFT code (8 atoms): 28 s on 16 vCPUs (AMD EPYC).", "melt, quench and vibrations of the glass with PET-MAD, 6 runs (108 atoms): 1,653 to 3,353 s each on 4 vCPUs (AMD EPYC).", "r²SCAN relaxation of the glass in our DFT code, 6 runs (108 atoms): 165 to 461 s each on 16 vCPUs (AMD EPYC, Intel Xeon).", "levels of the glass in our DFT code, once with HSE06 and twice with dielectric-dependent PBE0, 6 runs (108 atoms): 249 to 679 s each on 16 vCPUs (AMD EPYC, Intel Xeon).", "melt and quench of the insulator on the channel with PET-MAD, 10 runs (244 atoms): 631 to 1,243 s each on 16 vCPUs (AMD EPYC, Intel Xeon).", "r²SCAN relaxation of the stack in our DFT code, 10 runs (244 atoms): 230 to 444 s each on 16 vCPUs (AMD EPYC, Intel Xeon)."]}